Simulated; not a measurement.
{"formula": "CaPt2Zn3", "space_group": "P6/mmm", "property": "electric field gradients and quadrupole couplings", "method": {"name": "r²SCAN", "program": "dft", "known_error": "These runs use's own PAW data, which differ from the ground state's."}, "notes": ["The gradients are for atoms at rest. Vzz is the tensor's principal value of largest size. A coupling is the size of eQVzz/h, for the isotope's tabulated quadrupole moment Q (Stone, IAEA, INDC(NDS)-0833, 2021). A site's number counts its element's sites in the structure's order.", "Spin–orbit coupling is left out, which can move the gradients at and beside Pt. In our tests it moved some heavy elements' by next to nothing, and Bi's in Bi₂Se₃ by over half.", "We haven't compared a gradient at Pt with measurement, so the known error doesn't cover it."], "caution": "Some of these results are doubtful; see the notes after them.", "structure": {"cell": {"a": 9.327, "c": 4.2}, "sites": [["Ca", "1a", 0, 0, 0], ["Ca", "2d", "1/3", "2/3", 0.5], ["Pt", "6l", 0.1866, 0.3732, 0], ["Zn", "3f", 0.5, 0, 0], ["Zn", "6k", 0.2874, 0, 0.5]], "relaxed_in": "r²SCAN", "starting_structure": "a guess, made by putting other elements into another crystal's structure, and relaxing or resizing it with learned potentials"}, "values": {"sites": {"Ca1": {"Vzz_1e21_V_per_m2": 5.63, "asymmetry": 0.0, "isotope": "43Ca", "quadrupole_coupling_size_MHz": 5.56, "highest_NQR_line_MHz": 1.19}, "Ca2": {"Vzz_1e21_V_per_m2": -1.9, "asymmetry": 0.0, "isotope": "43Ca", "quadrupole_coupling_size_MHz": 1.88, "highest_NQR_line_MHz": 0.402}, "Pt": {"Vzz_1e21_V_per_m2": 16.1, "asymmetry": 0.43, "Vzz_axis": "at right angles to c"}, "Zn1": {"Vzz_1e21_V_per_m2": 11.7, "asymmetry": 0.39, "isotope": "67Zn", "quadrupole_coupling_size_MHz": 34.6, "highest_NQR_line_MHz": 10.1}, "Zn2": {"Vzz_1e21_V_per_m2": 10.8, "asymmetry": 0.28, "isotope": "67Zn", "quadrupole_coupling_size_MHz": 31.8, "highest_NQR_line_MHz": 9.41}}}, "ground_state": {"method": "r²SCAN", "program": "dft", "energy_above_hull_meV_per_atom": 0, "magnetic_order": "none"}, "notes_on_the_results": {"notes": ["By Löwdin's projections in the DFT code, Pt's d orbitals hold 9.32 electrons, and dxy + dx²−y² − (dxz + dyz)/2 − dz² is −0.06, with z along the axis of Vzz. These counts move charge from anions to cations, so they compare only between sites with like neighbours, and to about 0.03 electron. A positive imbalance makes Vzz more positive, but uneven p orbitals, which aren't counted, often outweigh it.", "The gradient at Pt is what is left of large parts that cancel.", "At Ca1, Ca2, Zn1 and Zn2, a coarser mesh of k-points may change the gradient by up to a quarter, or by 0.04 × 10²¹ V/m² where it is small."]}, "run_times": {"this_property": ["r²SCAN single point with electric field gradients (18 atoms, 735 k-points): 73 s on 4 vCPUs (Intel Xeon).", "r²SCAN single point with electric field gradients on a coarser k-mesh as a check (18 atoms, 324 k-points): 78 s on 4 vCPUs (Intel Xeon).", "r²SCAN single point (18 atoms, 324 k-points): 75 s on 4 vCPUs (AMD EPYC).", "Together these used 15 vCPU-minutes."]}}